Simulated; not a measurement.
{"formula": "Ca2MgSi2O7", "space_group": "P-42_1m", "property": "the elastic constants, and the bulk, shear and Young's moduli", "method": {"name": "small strains, starting from the crystal as relaxed in BLYP", "program": "our DFT code", "run_in": "BLYP", "as_run": ["Our DFT code strained the relaxed crystal, in BLYP."], "in_general": "The cell is strained slightly along each independent direction, its atoms are relaxed, and the elastic constants are read from the stresses, in the ground state's own method and magnetic order. The moduli are Hill's means for a dense polycrystal at 0 K. They say how a perfect crystal gives at first, and nothing of when it yields or breaks. Our DFT code, VASP or ABINIT gives the forces and stresses, and our own scripts fit the constants to them. Outside our DFT code they also relax the atoms, and they correct VASP's stress for its cutoff."}, "notes": ["Our DFT code strained the relaxed crystal, in BLYP."], "caution": "Some of these results are doubtful; see the notes after them.", "values": {"bulk_modulus_in_GPa": 81, "shear_modulus_in_GPa": 28, "Young's_modulus_in_GPa": 75}, "structure": {"cell": {"a": 7.951, "c": 5.096}, "sites": [["Ca", "4e", 0.1716, 0.6716, 0.499], ["Mg", "2a", 0, 0, 0], ["Si", "4e", 0.3594, 0.8594, 0.0683], ["O", "2c", 0, 0.5, 0.8158], ["O", "4e", 0.3566, 0.8566, 0.7512], ["O", "8f", 0.0823, 0.1853, 0.7844]], "relaxed_in": "BLYP", "starting_structure": "a calculated one from the Materials Project"}, "notes_on_the_results": {"notes": ["Elastic constants in GPa (atoms relaxed under strains of about 1%, x along a and y in the plane of a and b): C₁₁ = 128, C₁₂ = 88.6, C₁₃ = 40.5, C₃₃ = 139, C₄₄ = 15.2, C₆₆ = 59.9.", "A polycrystal, by Hill's mean: bulk modulus 81.1 GPa, shear modulus 28.0 GPa, Young's modulus 75.4 GPa, Poisson's ratio 0.35. The crystal is so anisotropic that the mean is only a rough guide, since Reuss's and Voigt's bounds put the shear modulus between 23.0 and 33.1 GPa."]}, "run_times": {"this_calculation": ["Our DFT code, BLYP relaxation in a fixed cell for the elastic constants, 4 runs (24 atoms, 54 k-points): from 21 s (7 steps) to 42 s (8 steps) on 16 vCPUs (AMD EPYC), summing to 2.0 min.", "Our DFT code, BLYP relaxation in a fixed cell for the elastic constants (24 atoms, 54 k-points, 1 step): 18 s on 4 vCPUs (Intel Xeon).", "Together these used 33 vCPU-minutes."]}}